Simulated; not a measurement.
{"formula": "CrB", "space_group": "Cmcm", "property": "orbital make-up of the electronic states", "method": {"name": "r²SCAN, with Löwdin's projections of the states", "program": "our DFT code", "known_error": "In our tests on 61 crystals, our DFT code and VASP agreed within 0.05 eV on a centre and 1 point on a share nine times in ten, but another choice of orbitals often changes a share by 10 to 60% of itself, and typically moves a centre by 0.1 eV, or by 0.3 for an early metal's d and 0.7 for a metal's p."}, "notes": ["Our DFT code projects the states on free atoms' orbitals, made orthogonal by Löwdin's method, and our own script averages over energy, so counts and shares are approximate.", "A shell's centre is the mean energy of the middle 80% of its filled states, over all its element's atoms, and its marks are the means around their 10% and 90% points. Its count includes its share of the bonds, so a formally empty shell has one too.", "Energies are from the Fermi level, and states are counted down to −17 eV. A shell may have gaps between its marks, so its centre is a mean and needn't be a level. Weight in a distant band can pull a mark far out, and the centre too.", "Densities of states are of both spins, and are converged to about 5%, except beside narrow peaks and in dips. Those at the Fermi level are averaged over about 0.1 eV, so beside a steep edge they take in its tail.", "The rest of the states lies in shells that aren't named, such as most elements' outer s, or in no orbital, as between the atoms. Most metals' empty p shells aren't projected on, so their neighbours' counts and shares take in part of that weight.", "The remaining notes are on the crystal's structure and ground state.", "A real form can lie above another if it is made at high pressure or temperature. DFT can also misrank two forms, as r²SCAN puts rutile above anatase, and hcp Co above bcc.", "r²SCAN puts the magnetic metals Cr, Fe and Co too low in energy beside many of their compounds, so one that has been made can seem unstable, most of all where that element is among its competing phases."], "caution": "The crystal's structure or ground state is in some doubt; see the notes after the results.", "values": {"filled_shells": {"Cr 3d": {"electrons_per_atom": 5.1, "centre_eV": -2.9, "lower_mark_eV": -6.6, "upper_mark_eV": -0.5}, "B 2p": {"electrons_per_atom": 2.5, "centre_eV": -5.37, "lower_mark_eV": -9.9, "upper_mark_eV": -2.9}}, "states_at_the_fermi_level_per_eV_per_atom": 0.53, "mean_states_per_eV_per_atom_in_ranges_from_the_fermi_level": {"−1.5 to 0 eV": 0.43, "−0.3 to 0 eV": 0.6, "0 to 0.3 eV": 0.54, "0 to 1.5 eV": 0.86}, "shares_at_the_fermi_level_percent": {"Cr 3d": 93, "B 2p": 6, "the rest": 2}, "states_at_the_fermi_level_per_eV_per_atom_of_its_element": {"Cr 3d": 0.98, "B 2p": 0.061}}, "structure": {"cell": {"a": 2.905, "b": 7.815, "c": 2.912}, "sites": [["Cr", "4c", 0, 0.1453, 0.25], ["B", "4c", 0, 0.4351, 0.25]], "relaxed_in": "r²SCAN", "starting_structure": "a measured one from the Crystallography Open Database"}, "ground_state": {"method": "r²SCAN", "program": "our DFT code", "energy_above_hull_meV_per_atom": 7, "magnetic_order": "antiferromagnetic"}, "notes_on_the_results": {"notes": ["Within 1.5 eV of the Fermi level the density of states, per eV and atom and averaged over about 0.1 eV, is highest (1.37) at +1.05 eV. Within 1.5 eV of the Fermi level it is lowest (0.23) at −1.10 eV.", "The remaining notes are on the crystal's structure and ground state.", "The crystal lies 7 meV per atom above another structure of this formula, one from the Materials Project in space group I4_1/amd.", "DFT often gives a metal weak moments that the real one lacks, so this one's may not be real."]}, "run_times": {"this_property": ["Our DFT code, r²SCAN single point with density of states (8 atoms, 1,014 k-points, 6,336-point k-mesh for the density of states, spin-polarised): 40 s on 16 vCPUs (AMD EPYC)."]}}